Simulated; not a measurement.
{"formula": "Ir2InB2", "space_group": "I4/mmm", "property": "orbital make-up of the electronic states", "method": {"name": "r²SCAN, with Löwdin's projections of the states", "program": "our DFT code", "known_error": "In our tests on 61 crystals, our DFT code and VASP agreed within 0.05 eV on a centre and 1 point on a share nine times in ten, but another choice of orbitals often changes a share by 10 to 60% of itself, and typically moves a centre by 0.1 eV, or by 0.3 for an early metal's d and 0.7 for a metal's p."}, "notes": ["Our DFT code projects the states on free atoms' orbitals, made orthogonal by Löwdin's method, and our own script averages over energy, so counts and shares are approximate.", "A shell's centre is the mean energy of the middle 80% of its filled states, over all its element's atoms, and its marks are the means around their 10% and 90% points. Its count includes its share of the bonds, so a formally empty shell has one too.", "Energies are from the Fermi level, and states are counted down to −12 eV, or −17 for In 5s, In 5p and B 2p. A shell may have gaps between its marks, so its centre is a mean and needn't be a level. Weight in a distant band can pull a mark far out, and the centre too.", "Densities of states are of both spins, and are converged to about 5%, except beside narrow peaks and in dips. Those at the Fermi level are averaged over about 0.1 eV, so beside a steep edge they take in its tail.", "The rest of the states lies in shells that aren't named, such as most elements' outer s, or in no orbital, as between the atoms. Most metals' empty p shells aren't projected on, so their neighbours' counts and shares take in part of that weight.", "These states are calculated without spin–orbit coupling, which would split In 5p and Ir 5d."], "structure": {"cell": {"a": 2.945, "c": 14.547}, "sites": [["Ir", "4e", 0, 0, 0.3563], ["In", "2a", 0, 0, 0], ["B", "4d", 0, 0.5, 0.25]], "relaxed_in": "r²SCAN", "starting_structure": "a calculated one, made by putting other elements into a structure from the Materials Project or the Crystallography Open Database and relaxing it with the learned potential PET-OMat"}, "values": {"filled_shells": {"Ir 5d": {"electrons_per_atom": 7.8, "centre_eV": -4.13, "lower_mark_eV": -7.2, "upper_mark_eV": -1.8}, "In 5s": {"electrons_per_atom": 1.0, "centre_eV": -7.39, "lower_mark_eV": -10.3, "upper_mark_eV": -3.6}, "In 5p": {"electrons_per_atom": 2.3, "centre_eV": -4.62, "lower_mark_eV": -9.0, "upper_mark_eV": -1.5}, "B 2p": {"electrons_per_atom": 2.3, "centre_eV": -6.22, "lower_mark_eV": -11.1, "upper_mark_eV": -2.1}}, "states_at_the_fermi_level_per_eV_per_atom": 0.34, "mean_states_per_eV_per_atom_in_ranges_from_the_fermi_level": {"−1.5 to 0 eV": 0.23, "−0.3 to 0 eV": 0.21, "0 to 0.3 eV": 0.51, "0 to 1.5 eV": 0.33}, "shares_at_the_fermi_level_percent": {"Ir 5d": 67, "B 2p": 16, "In 5p": 9, "In 5s": 1, "the rest": 7}, "states_at_the_fermi_level_per_eV_per_atom_of_its_element": {"Ir 5d": 0.57, "In 5s": 0.016, "In 5p": 0.16, "B 2p": 0.14}}, "ground_state": {"method": "r²SCAN", "program": "our DFT code", "energy_above_hull_meV_per_atom": 13, "magnetic_order": "none"}, "notes_on_the_results": {"notes": ["Within 1.5 eV of the Fermi level the density of states, per eV and atom and averaged over about 0.1 eV, is highest (0.65) at +0.65 eV. It stays above half of that from −0.03 to +0.78 eV. Within 1.5 eV of the Fermi level it is lowest (0.13) at +1.25 eV."]}, "run_times": {"this_property": ["Our DFT code, r²SCAN single point with density of states (5 atoms, 12×12×12 k-mesh, 23×23×23 k-mesh for the density of states): 15 s on 16 vCPUs (Intel Xeon)."]}}